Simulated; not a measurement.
{"formula": "Mn5Co6Ru", "space_group": "Cmmm", "property": "plasma frequency and Fermi velocity", "method": {"name": "r²SCAN", "program": "The DFT code and BoltzTraP2 26.3.1", "known_error": "In our tests on 28 metals, its plasma frequencies missed the measured ones by 13% in the median and were mostly too high, most of all in the magnets Fe and FeSn, at 1.7 and 2.6 times the measured."}, "notes": ["BoltzTraP2 interpolated the bands from 4416 irreducible k-points. The sums over the Fermi surface are at 300 K, without spin–orbit coupling. The plasma frequency is Drude's, unscreened. All electrons are taken to have one mean free path λ, which isn't calculated. Correlations that make electrons heavier are left out.", "These are the figures of the magnetic order that is given, and can change much with that order.", "The remaining notes are on the crystal's structure and ground state.", "r²SCAN puts the magnetic metals Cr, Fe and Co too low in energy beside many of their compounds, so one that has been made can seem unstable, most of all where that element is among its competing phases.", "r²SCAN can give a metal moments that are too large, or that the real one lacks, and can choose the wrong order.", "r²SCAN's large moments on Mn made several metals' volumes over 5% too large in our tests."], "caution": "The crystal's structure or ground state is in some doubt; see the notes after the results.", "values": {"plasma_frequency_eV": 3.28, "rms_fermi_velocity_1e5_m_per_s": 2.63, "resistivity_times_mean_free_path_1e-16_ohm_m2": 13.6, "lowest_plasma_frequency_eV": 3.17, "highest_plasma_frequency_eV": 3.44, "resistivity_times_mean_free_path_along_best_axis_1e-16_ohm_m2": 12.2, "resistivity_times_mean_free_path_along_worst_axis_1e-16_ohm_m2": 14.7, "spin_polarisation_of_current_percent": 63}, "structure": {"cell": {"a": 4.07, "b": 12.197, "c": 5.745}, "sites": [["Mn", "2a", 0, 0, 0], ["Mn", "4i", 0, 0.3322, 0], ["Mn", "4j", 0, 0.3308, 0.5], ["Co", "4l", 0, 0.5, 0.2524], ["Co", "8n", 0, 0.1653, 0.2512], ["Ru", "2d", 0, 0, 0.5]], "relaxed_in": "r²SCAN", "starting_structure": "a calculated one from the Alexandria database"}, "ground_state": {"method": "r²SCAN", "program": "dft", "energy_above_hull_meV_per_atom": 54, "magnetic_order": "ferromagnetic"}, "notes_on_the_results": {"notes": ["The plasma frequency is 3.44 eV along a, 3.22 along c and 3.17 along b, with a root mean square of 3.28.", "The resistivity times λ is 12.2 × 10⁻¹⁶ Ω m² along a, 14.3 along c and 14.7 along b, with a harmonic mean of 13.6.", "The mean plasma frequency is 2.95 eV for the majority spin and 1.42 eV for the minority spin, which add in squares. In these sums the two spins have 0.63 and 0.07 states per eV and atom, with root-mean-square velocities of 2.51 and 3.50 × 10⁵ m/s. With one relaxation time, the current's spin polarisation is 63%, in favour of the majority spin.", "The remaining notes are on the crystal's structure and ground state.", "The crystal's relaxation moved far from the starting structure.", "The crystal's relaxation began in space group P2/m with 12 atoms in the primitive cell, and ended within 0.03 Å of the higher symmetry of space group Cmmm.", "The ground state leaves out spin–orbit coupling, which is strong on Ru, and can change or remove the moments, and with them the order and any gap."]}, "run_times": {"this_property": ["r²SCAN single point with band energies, 28 runs (12 atoms, 576 k-points, spin-polarised): from 27 s (bands at 316 k-points) to 1.8 min (bands at 315 k-points) on 16 vCPUs, summing to 25 min.", "BoltzTraP2, band interpolation and Boltzmann transport, 4 runs (12 atoms, 21 bands): from 7 s (102 irreducible k-points) to 20 s (1,632 irreducible k-points) on 4 vCPUs (AMD EPYC), summing to 45 s.", "BoltzTraP2, band interpolation and Boltzmann transport (12 atoms, 21 bands, 4,416 irreducible k-points): 1.7 min on 32 vCPUs (AMD EPYC).", "Together these used 7.6 vCPU-hours."]}}